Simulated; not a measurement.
{"formula": "SeF", "space_group": "P1", "property": "spin–orbit splittings at the band edges", "method": {"name": "r²SCAN with spin–orbit coupling", "program": "dft", "known_error": "In our tests on 11 semiconductors with no atom heavier than tellurium, r²SCAN's split-off energies were typically 5% under the measured ones (in Carrier and Wei, arXiv:cond-mat/0403409), while its gaps are usually too narrow, and its spin splittings have had only one test against measurement (Sakano et al., arXiv:1205.3005)."}, "notes": ["The bands, and so the gap, were made self-consistent with spin–orbit coupling, with no atom moved.", "Coordinates of k are in the reciprocal axes of the conventional cell.", "The remaining notes are on the crystal's structure and ground state.", "The gap of a halide in r²SCAN+rVV10 is typically 25 to 35% too narrow, by our tests."], "values": {"r²SCAN_gap_without_the_coupling_eV": 1.82, "r²SCAN_gap_with_the_coupling_eV": 1.72, "valence_top_at": "near k = (−0.39, 0.47, 0.19)", "conduction_bottom_at": "near k = (−0.5, 0.5, 0.04)", "valence_spin_splitting_meV": 180, "conduction_spin_splitting_meV": 9, "conduction_spin_splitting_coefficient_α_eV_Å": 0.15}, "structure": {"cell": {"a": 4.924, "b": 4.747, "c": 7.148, "alpha": 95.66, "beta": 99.09, "gamma": 95.19}, "sites": [["Se", "1a", 0, 0, 0], ["Se", "1a", 0.0478, 0.2684, 0.4351], ["Se", "1a", 0.4354, 0.6127, 0.5397], ["Se", "1a", 0.7025, 0.5374, 0.3024], ["F", "1a", 0.0349, 0.8246, 0.7828], ["F", "1a", 0.1841, 0.3122, 0.974], ["F", "1a", 0.3315, 0.8822, 0.0906], ["F", "1a", 0.7098, 0.1467, 0.8719]], "relaxed_in": "r²SCAN+rVV10", "starting_structure": "a calculated one from the Alexandria database"}, "ground_state": {"method": "r²SCAN+rVV10", "program": "dft", "energy_above_hull_meV_per_atom": 46, "magnetic_order": "none"}, "notes_on_the_results": {"notes": ["Without the coupling, neither edge is a threefold level that lies clear of the other bands, so no split-off energy is given.", "Spins at the valence edge: the band's two branches lie 179 meV apart, with their spins roughly along [3 0 −1]. The edge is a valley away from the k-points at which time reversal makes them meet, so it has no linear coefficient. Of such points the band comes nearest to the edge at the zone-boundary point k = (0.5, −0.5, 0), 70 meV lower, near which its branches part by 2αk, with α of 0.92 eV Å roughly along [1 0 0] and next to nothing across it.", "Spins at the conduction edge: the band's two branches lie 9.0 meV apart. The edge lies 0.037 Å⁻¹ from the zone-boundary point k = (0.5, −0.5, 0), where time reversal makes them meet, and 1.3 meV lower than the band there. Near that point they part by 2αk, with a linear coefficient α of 0.15 eV Å roughly along [1 2 2], 0.06 roughly along [1 0 0], and next to nothing at right angles to both. The spins mix Rashba's pattern with a radial one. Their component along any one axis makes up at most 83% of their squared length, with each direction of k weighted by its splitting squared. Rashba's pattern makes up 17% of the spins' squared length, with the same weights.", "The remaining notes are on the crystal's structure and ground state.", "Another structure of this formula, one from Alexandria in space group P1 too but with its atoms arranged differently, lies 13 meV per atom below the crystal."]}, "run_times": {"this_property": ["r²SCAN single point (8 atoms, 64 k-points): 16 s on 4 vCPUs (Intel Xeon).", "r²SCAN single point (8 atoms, 270 k-points): 12 s on 16 vCPUs (Intel Xeon).", "r²SCAN single point with band energies (8 atoms, 64 k-points, bands at 225 k-points): 29 s on 16 vCPUs (Intel Xeon).", "r²SCAN single point with band energies, 3 runs (8 atoms, 64 k-points): from 19 s (bands at 15 k-points) to 28 s (bands at 60 k-points) on 4 vCPUs (Intel Xeon), summing to 70 s.", "r²SCAN+SOC single point with band energies (8 atoms, 64 k-points, with a search for the band edges over many further k-points): 41 s on 16 vCPUs (Intel Xeon).", "Together these used 28 vCPU-minutes."]}}